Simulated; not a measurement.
{"subject": "Diffusion of one Ta adatom at a close-packed step of Cu(100)", "series": ["Adatoms at a close-packed step of Cu(100), in which the adatom changes", "Ta adatoms at a close-packed step of metals' fcc (100) faces, in which the substrate's metal changes"], "substrate": "The cell has Cu₈₀ and one adatom, in 10.07 × 11.54 Å at 84°, and is 22.9 Å high. It was cut from the fcc crystal (a = 3.561 Å in r²SCAN+rVV10), with close-packed rows along x, and its lowest 40 atoms are held. The slab is the vicinal (9 1 1) face, whose straight steps have no kinks and lie only four or five rows apart. The clean slab was relaxed in each semilocal method, also from one random shake, which found nothing lower by over 0.02 eV. No other reconstruction was tried, whatever the real face does.", "method": {"r²SCAN+rVV10": "Plane-wave PAW in the DFT code, with a cutoff of 450 eV (the middle of a smooth one), 3 × 3 k-points centred on Γ, Gaussian smearing of 0.15 eV extrapolated to zero, and a dipole correction. Spin is collinear, with a free moment. Each site and saddle is converged to 0.03 eV/Å on DFT's own forces, and each saddle's DFT curvature along its path is negative or nearly zero, unless a doubt says otherwise. Forces had an SCF tolerance of 1e-6 eV an atom, which is looser than the default. Each energy had the default, and the program's search for lower electronic states.", "PBEsol": "Converged in the same way at its own lattice constant (+0.1%), with a cutoff of 420 eV. Its points began at r²SCAN+rVV10's, and it had no search of its own for other sites or paths.", "RPBE": "Converged in the same way at its own lattice constant (+3.2%), with a cutoff of 420 eV. Its points began at r²SCAN+rVV10's, and it had no search of its own for other sites or paths.", "search": "The learned potential PET-MAD-S v1.6.0 and then PET-OMat-S v1.0.0, corrected to this case's 46 r²SCAN+rVV10 points, proposed the structures. From 21 unlike places it found 4 sites and traced 6 paths between sites, and 1 exchange with one surface atom, of which DFT followed the lowest if it came within about 0.6 eV of the hops. Every energy here is DFT's, but which sites a saddle joins, and the stability of each point in other directions, rest on that corrected potential.", "left_out": "The energies have no zero-point or thermal part, and no spin–orbit coupling. The cell is neutral, and the surface has no defects but those named."}, "known_errors": ["Against 5 measured barriers along steps, r²SCAN+rVV10's median error is 35% (0.27 eV), and against 10 measured Ehrlich–Schwoebel barriers it is 0.15 eV (120% of their mean size), with 0.68 eV the worst. PBEsol's are 39% and 136%, and RPBE's 30% and 98%. Always guessing the median measured value would err by 18% and 0.05 eV (44%), so both miss our marks. It was noticed afterwards that one measured descent probably counts from a trap at the step's brink. Counted so, r²SCAN+rVV10's median error falls to 0.10 eV (85%), which still misses. Real steps have kinks, at which descent can be easier. On flat faces, mostly of metals, r²SCAN+rVV10's barriers have a median error of 26% against 87 measurements, which misses our mark of 20%.", "Against 26 measured adsorption energies of metal atoms, nearly all on metals, r²SCAN+rVV10's median error is 26% (0.53 eV; always guessing the measured median gives 15%), and it binds too strongly in 21. That misses our mark of 10%.", "A harder search from other starts, begun on another potential, was made for 7 random cases of this sort (1 slower one had not ended, and may do worse). It changed none of 27 barriers by over 0.03 eV, and 1 more had a value in only one of the searches. Rearranged structures are only met by chance, and it met one over 0.1 eV below the usual search's lowest in none of those cases.", "In 4 random cases at steps, one more layer with a finer k-mesh and more vacuum changed barriers by a mean of 0.02 eV (4% of their mean size) and at most 0.05 eV, and adsorption energies by a mean of 0.01 eV (1% or less of their mean size) and at most 0.01 eV. It changed one case's Ehrlich–Schwoebel barriers by more, from +0.09 to -0.06 eV by a hop, and from -0.07 to -0.16 by exchange. Wider terraces weren't tried. "], "meanings": "An adsorption energy is from the clean slab and the free atom, and is negative where the atom binds. The terrace's hop runs along the step, between the first and second rows behind the edge's own. A barrier for descending counts from the lowest site at the brink, or from the terrace's if the brink has none. An Ehrlich–Schwoebel barrier is the descent's saddle less that of the terrace's hop. In an exchange the adatom takes the place of an atom of the edge, and pushes it out to the step's foot. Exchange on the terrace and along the foot isn't covered, though on some (100) faces it is the terrace's easier move.", "doubts": ["Some of these results are doubtful; see the notes after them."], "energies_eV": {"barrier for hopping along the step's foot": {"r²SCAN+rVV10": 0.386, "PBEsol": 0.447, "RPBE": 0.387}, "barrier for descending by a hop": {"r²SCAN+rVV10": 1.459, "PBEsol": 1.664, "RPBE": 1.355}, "barrier for descending by exchange": {"r²SCAN+rVV10": 0.256, "PBEsol": 0.234, "RPBE": 0.204}, "energy at the step's foot, from the terrace": {"r²SCAN+rVV10": -0.848}, "adsorption energy at the step's foot": {"r²SCAN+rVV10": -5.435, "PBEsol": -6.133, "RPBE": -4.555}, "adsorption energy in the rearranged structure": {"r²SCAN+rVV10": -6.243}}, "not_found": ["r²SCAN+rVV10 has no barrier for hopping on the terrace, as it didn't converge on a saddle at the top of the path."], "agreement_between_methods": ["The barrier for hopping along the step's foot spans 0.061 eV among these 3 methods, or 15% of their mean size.", "The adsorption energy at the step's foot spans 1.578 eV among these 3 methods, or 29% of their mean size.", "Of descent by a hop and descent by exchange, descent by exchange is lower in r²SCAN+rVV10, PBEsol and RPBE.", "They agree on the sign of each energy that more than one of them gives."], "rates_per_second": {"about": "At 25, 100, 250 and 400 °C, for crossing one copy of that saddle from the site that its barrier counts from, by transition-state theory with no tunnelling or recrossing. Every method takes r²SCAN+rVV10's prefactors, which treat the adatom alone, on a held slab, as a quantum harmonic oscillator. The prefactors haven't been checked against measurements, and an error of 0.1 eV in a barrier changes a rate 49-fold at 25 °C and 5.6-fold at 400 °C.", "hopping along the step's foot": {"prefactor": "2.2e12, 2.2e12, 2.2e12, 2.2e12 (from vibrations of 2.3, 3.1 and 3.7 THz at the site, and 3.2 and 3.9 THz across the saddle)", "r²SCAN+rVV10": "6.5e5, 1.3e7, 4.1e8, 2.8e9", "PBEsol": "6.0e4, 2.0e6, 1.1e8, 9.7e8", "RPBE": "6.2e5, 1.3e7, 4.0e8, 2.7e9", "fastest_over_slowest": "11, 6.7, 3.9, 2.9"}, "descending by a hop": {"prefactor": "3.6e12, 3.6e12, 3.6e12, 3.6e12 (from vibrations of 2.7, 2.7 and 3.7 THz at the site, and 2.1 and 3.4 THz across the saddle)", "r²SCAN+rVV10": "7.9e-13, 7.1e-8, 3.2e-2, 4.3e1", "PBEsol": "2.7e-16, 1.2e-10, 3.4e-4, 1.3e0", "RPBE": "4.5e-11, 1.8e-6, 3.2e-1, 2.6e2", "fastest_over_slowest": "1.7e5, 1.5e4, 9.5e2, 2.1e2"}, "descending by exchange": {"prefactor": "2.2e12, 2.2e12, 2.2e12, 2.2e12 (assumed to be that for hopping along the step's foot, so these rates may be tenfold off or more)", "r²SCAN+rVV10": "1.0e8, 7.5e8, 7.4e9, 2.6e10", "PBEsol": "2.4e8, 1.5e9, 1.2e10, 3.8e10", "RPBE": "7.7e8, 3.8e9, 2.3e10, 6.4e10", "fastest_over_slowest": "7.6, 5, 3.2, 2.5"}}, "sites_and_saddles_in_r²SCAN+rVV10": {"terrace site": {"nearest_neighbours_A": "2 Cu at 2.45, 2 Cu at 2.46", "distance_beyond_the_edge's_row_A": -3.76, "height_over_the_edge's_row_A": 1.72, "most_displaced_atom_of_the_slab": "Cu, by 0.09 Å", "adatom's_Bader_charge_e": 0.67, "adatom's_Hirshfeld_moment_muB": 1.44, "cell's_moment_muB": 1.78, "change_in_the_work_function_eV": -0.56, "atoms_around_the_adatom_A": "Ta 0.00 0.00 0.00; Cu -1.31 -1.01 -1.81; Cu 1.32 -1.01 -1.80; Cu 1.30 1.54 -1.41; Cu -1.30 1.55 -1.41; Cu 0.00 0.55 -3.36"}, "site at the brink": {"energy_over_the_terrace_site_eV": 0.186, "nearest_neighbours_A": "1 Cu at 2.45, 1 Cu at 2.46, 2 Cu at 2.48", "distance_beyond_the_edge's_row_A": -1.27, "height_over_the_edge's_row_A": 1.71, "most_displaced_atom_of_the_slab": "Cu, by 0.09 Å", "adatom's_Bader_charge_e": 0.65, "adatom's_Hirshfeld_moment_muB": 1.65, "cell's_moment_muB": 2.15, "change_in_the_work_function_eV": -0.52, "atoms_around_the_adatom_A": "Ta 0.00 0.00 0.00; Cu -1.31 -1.01 -1.81; Cu 1.32 -1.02 -1.80; Cu 1.29 1.54 -1.46; Cu -1.29 1.55 -1.46; Cu 0.01 0.57 -3.36; Cu 0.01 -1.91 -3.74"}, "saddle of the descent by a hop": {"energy_over_the_terrace_site_eV": 1.645, "nearest_neighbours_A": "2 Cu at 2.41", "distance_beyond_the_edge's_row_A": 0.68, "height_over_the_edge's_row_A": 1.85, "most_displaced_atom_of_the_slab": "Cu, by 0.08 Å", "adatom's_Bader_charge_e": 0.51, "adatom's_Hirshfeld_moment_muB": 2.68, "cell's_moment_muB": 3.16, "change_in_the_work_function_eV": -0.62, "adatom's_rough_share_of_the_motion_along_the_path": 0.94, "atoms_around_the_adatom_A": "Ta 0.00 0.00 0.00; Cu 1.32 -0.40 -1.97; Cu -1.33 -0.40 -1.97; Cu 0.00 1.23 -3.28; Cu -1.26 -2.84 -2.24; Cu 1.26 -2.84 -2.24; Cu 0.00 -1.33 -3.82"}, "saddle of the descent by exchange": {"energy_over_the_terrace_site_eV": 0.443, "nearest_neighbours_A": "1 Cu at 2.37, 1 Cu at 2.40, 1 Cu at 2.49, 1 Cu at 2.51", "distance_beyond_the_edge's_row_A": -1.1, "height_over_the_edge's_row_A": 1.36, "most_displaced_atom_of_the_slab": "Cu, by 0.76 Å", "adatom's_Bader_charge_e": 0.77, "adatom's_Hirshfeld_moment_muB": 1.27, "cell's_moment_muB": 1.75, "change_in_the_work_function_eV": -0.31, "adatom's_rough_share_of_the_motion_along_the_path": 0.3, "atoms_around_the_adatom_A": "Ta 0.00 0.00 0.00; Cu -1.00 -1.50 -1.54; Cu -0.87 2.03 -0.94; Cu 1.73 1.40 -1.11; Cu 1.68 -1.20 -1.44; Cu 0.35 0.34 -2.88; Cu -2.08 0.36 -2.97; Cu -3.27 1.34 -1.13; Cu -3.40 -1.15 -1.48; Cu 0.47 2.88 -2.67; Cu 0.40 -2.14 -3.42; Cu 2.90 0.37 -3.01"}, "site at the step's foot": {"energy_over_the_terrace_site_eV": -0.848, "nearest_neighbours_A": "1 Cu at 2.47, 1 Cu at 2.48, 1 Cu at 2.52, 1 Cu at 2.53, 1 Cu at 2.54", "distance_beyond_the_edge's_row_A": 2.49, "height_over_the_edge's_row_A": 0.06, "most_displaced_atom_of_the_slab": "Cu, by 0.09 Å", "adatom's_Bader_charge_e": 0.79, "adatom's_Hirshfeld_moment_muB": 1.16, "cell's_moment_muB": 1.44, "change_in_the_work_function_eV": -0.31, "atoms_around_the_adatom_A": "Ta 0.00 0.00 0.00; Cu 1.29 -0.89 -1.91; Cu -1.34 -0.88 -1.89; Cu 1.27 1.60 -1.47; Cu -0.03 -2.49 -0.42; Cu -1.30 1.61 -1.46; Cu 2.46 -2.41 -0.40; Cu -0.02 0.62 -3.45; Cu -2.52 -2.42 -0.40"}, "saddle along the step's foot": {"energy_over_the_terrace_site_eV": -0.462, "nearest_neighbours_A": "1 Cu at 2.36, 1 Cu at 2.46, 1 Cu at 2.57, 1 Cu at 2.58", "distance_beyond_the_edge's_row_A": 2.29, "height_over_the_edge's_row_A": 0.16, "most_displaced_atom_of_the_slab": "Cu, by 0.33 Å", "adatom's_Bader_charge_e": 0.78, "adatom's_Hirshfeld_moment_muB": 1.24, "cell's_moment_muB": 1.55, "change_in_the_work_function_eV": -0.26, "adatom's_rough_share_of_the_motion_along_the_path": 0.82, "atoms_around_the_adatom_A": "Ta 0.00 0.00 0.00; Cu -0.01 -0.74 -2.24; Cu -0.01 1.84 -1.63; Cu 1.23 -2.22 -0.45; Cu -1.24 -2.21 -0.44; Cu 2.45 -0.60 -1.80; Cu -2.47 -0.59 -1.79; Cu 2.46 1.83 -1.52; Cu -2.47 1.84 -1.52; Cu 1.28 0.85 -3.55; Cu -1.30 0.86 -3.55; Cu -0.01 -3.20 -2.38"}, "rearranged structure": {"energy_over_the_terrace_site_eV": -1.656, "nearest_neighbours_A": "1 Cu at 2.57, 1 Cu at 2.58, 2 Cu at 2.59, 2 Cu at 2.60, 2 Cu at 2.62", "distance_beyond_the_edge's_row_A": -4.98, "height_over_the_edge's_row_A": 0.24, "most_displaced_atom_of_the_slab": "Cu, by 2.56 Å, with its neighbours 1 Cu at 2.41, 1 Cu at 2.48, 1 Cu at 2.49, 1 Cu at 2.50, 2 Cu at 2.52, 1 Cu at 2.54, 1 Cu at 2.56, 1 Ta at 2.57 Å", "adatom's_Bader_charge_e": 1.02, "adatom's_Hirshfeld_moment_muB": 0.59, "cell's_moment_muB": 0.97, "change_in_the_work_function_eV": -0.08, "atoms_around_the_adatom_A": "Ta 0.00 0.00 0.00; Cu -0.05 -2.52 -0.50; Cu 2.57 0.02 -0.15; Cu -0.02 2.58 0.22; Cu -2.58 0.01 -0.16; Cu 1.24 1.52 -1.70; Cu 1.24 -0.96 -2.08; Cu -1.27 -0.96 -2.07; Cu -1.27 1.53 -1.70; Cu 2.46 -2.43 -0.46; Cu 2.47 2.47 0.23; Cu -2.51 2.46 0.23; Cu -2.54 -2.44 -0.51; Cu -0.02 0.58 -3.66"}}, "clean_surface": {"work_function_eV": {"r²SCAN+rVV10": 4.56, "PBEsol": 4.6, "RPBE": 4.28}}, "free_atom": {"moment_muB": {"r²SCAN+rVV10": 3.0, "PBEsol": 3.0, "RPBE": 3.0}}, "notes_on_the_results": {"doubts": ["The search met a structure in which the atom has gone beneath the surface, or displaced or reacted with its atoms, and which is 0.81 eV lower in r²SCAN+rVV10. So any barriers are those of a metastable adatom, and the barrier to that structure, which wasn't calculated, may be lower.", "The methods give the adatom unlike spins at its lowest site, with 1.2 μB in r²SCAN+rVV10, 0.0 μB in PBEsol and 0.7 μB in RPBE."]}, "run_times": ["r²SCAN+rVV10 relaxation of a bulk metal in the DFT code (1 atoms): 8 s on 8 vCPUs (AMD EPYC).", "r²SCAN+rVV10 relaxation of a clean slab (80 atoms): 394 s on 16 vCPUs (AMD EPYC).", "search for sites and paths on the learned potential PET-MAD-S v1.6.0 (81 atoms): 261 s on 8 vCPUs (AMD EPYC).", "r²SCAN+rVV10 single points that steer the search in the DFT code, 6 runs (81 atoms): 255 to 539 s each on 16 vCPUs (AMD EPYC, Intel Xeon, Intel Xeon 6975P-C, Intel Xeon Platinum 8488C).", "search for sites and paths on the learned potential PET-OMat-S v1.0.0, corrected to the DFT points so far, 4 runs (81 atoms): 166 to 324 s each on 8 vCPUs (AMD EPYC).", "r²SCAN+rVV10 points that settle a minimum, and its search for lower states, in the DFT code, 4 runs (81 atoms): 602 to 1,826 s each on 16 vCPUs (AMD EPYC, AMD EPYC 9755, Intel Xeon 6975P-C).", "r²SCAN+rVV10 points that settle a saddle, and its search for lower states, in the DFT code, 5 runs (81 atoms): 661 to 15,064 s each on 16 vCPUs (AMD EPYC, Intel Xeon, Intel Xeon 6975P-C).", "r²SCAN+rVV10 single point of a clean slab, with the search for lower states, in the DFT code (80 atoms): 399 s on 16 vCPUs (AMD EPYC).", "r²SCAN+rVV10 states of a free atom in the DFT code (1 atoms): 49 s on 8 vCPUs (AMD EPYC).", "r²SCAN+rVV10 single points for the adatom's vibrations in the DFT code, 4 runs (81 atoms): 1,099 to 2,327 s each on 16 vCPUs (AMD EPYC, Intel Xeon).", "PBEsol relaxation of a bulk metal in the DFT code (1 atoms): 7 s on 8 vCPUs (AMD EPYC).", "PBEsol relaxation of a clean slab, 2 runs (80 atoms): 33 to 232 s each on 16 vCPUs (AMD EPYC).", "PBEsol single point of a clean slab, with the search for lower states, in the DFT code (80 atoms): 256 s on 16 vCPUs (AMD EPYC).", "PBEsol states of a free atom in the DFT code (1 atoms): 16 s on 8 vCPUs (AMD EPYC).", "PBEsol points that settle a minimum, and its search for lower states, in the DFT code, 2 runs (81 atoms): 401 to 675 s each on 16 vCPUs (AMD EPYC, Intel Xeon).", "PBEsol points that settle a saddle, and its search for lower states, in the DFT code, 3 runs (81 atoms): 854 to 1,254 s each on 16 vCPUs (AMD EPYC, Intel Xeon).", "RPBE relaxation of a bulk metal in the DFT code (1 atoms): 6 s on 8 vCPUs (AMD EPYC).", "RPBE relaxation of a clean slab, 2 runs (80 atoms): 34 to 230 s each on 16 vCPUs (AMD EPYC).", "RPBE single point of a clean slab, with the search for lower states, in the DFT code (80 atoms): 323 s on 16 vCPUs (AMD EPYC).", "RPBE states of a free atom in the DFT code (1 atoms): 17 s on 8 vCPUs (AMD EPYC).", "RPBE points that settle a minimum, and its search for lower states, in the DFT code, 2 runs (81 atoms): 1,140 to 2,261 s each on 16 vCPUs (Intel Xeon).", "RPBE points that settle a saddle, and its search for lower states, in the DFT code, 3 runs (81 atoms): 720 to 4,188 s each on 16 vCPUs (AMD EPYC, Intel Xeon)."]}